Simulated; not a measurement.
{"formula": "La2MnN4", "space_group": "Pnma", "property": "orbital make-up of the electronic states", "method": {"name": "r²SCAN, with Löwdin's projections of the states", "program": "our DFT code", "known_error": "In our tests on 61 crystals, our DFT code and VASP agreed within 0.05 eV on a centre and 1 point on a share nine times in ten, but another choice of orbitals often changes a share by 10 to 60% of itself, and typically moves a centre by 0.1 eV, or by 0.3 for an early metal's d and 0.7 for a metal's p."}, "notes": ["Our DFT code projects the states on free atoms' orbitals, made orthogonal by Löwdin's method, and our own script averages over energy, so counts and shares are approximate.", "A shell's centre is the mean energy of the middle 80% of its filled states, over all its element's atoms, and its marks are the means around their 10% and 90% points. Its count includes its share of the bonds, so a formally empty shell has one too.", "What a shell has below the lowest energy that is counted, as in the 2s bands of N, O and F, is left out, so its count can be short.", "Energies are from the Fermi level, and states are counted down to −12 eV. A shell may have gaps between its marks, so its centre is a mean and needn't be a level. Weight in a distant band can pull a mark far out, and the centre too.", "Densities of states are of both spins, and are converged to about 5%, except beside narrow peaks and in dips. Those at the Fermi level are averaged over about 0.1 eV, so beside a steep edge they take in its tail.", "The rest of the states lies in shells that aren't named, such as most elements' outer s, or in no orbital, as between the atoms. Most metals' empty p shells aren't projected on, so their neighbours' counts and shares take in part of that weight.", "The d shell of La is wide enough to take in part of the neighbours' states, so its weight in the filled states and at the Fermi level can be too high.", "The f shell of La is empty in the free atom, so its count is mixed in from other states, and its weight in the filled states and at the Fermi level depends much on the projection.", "The remaining notes are on the crystal's structure and ground state.", "r²SCAN can give a metal moments that are too large, or that the real one lacks, and can choose the wrong order."], "structure": {"cell": {"a": 7.284, "b": 5.519, "c": 9.991}, "sites": [["La", "4c", 0.0115, 0.25, 0.1892], ["La", "4c", 0.347, 0.25, 0.924], ["Mn", "4c", 0.2768, 0.25, 0.5769], ["N", "4c", 0.0101, 0.25, 0.914], ["N", "4c", 0.2001, 0.25, 0.4127], ["N", "8d", 0.1827, 0.5008, 0.6466]], "relaxed_in": "r²SCAN", "starting_structure": "a calculated one from the Alexandria database"}, "values": {"filled_shells": {"La 5d": {"electrons_per_atom": 1.3, "centre_eV": -3.64, "lower_mark_eV": -5.3, "upper_mark_eV": -1.6}, "La 4f": {"electrons_per_atom": 0.2, "centre_eV": -2.6, "lower_mark_eV": -4.6, "upper_mark_eV": -1.0}, "Mn 3d": {"electrons_per_atom": 5.0, "centre_eV": -4.73, "lower_mark_eV": -5.6, "upper_mark_eV": -1.9}, "N 2p": {"electrons_per_atom": 3.9, "centre_eV": -3.48, "lower_mark_eV": -5.2, "upper_mark_eV": -1.7}}, "states_at_the_fermi_level_per_eV_per_atom": 0.28, "mean_states_per_eV_per_atom_in_ranges_from_the_fermi_level": {"−1.5 to 0 eV": 0.14, "−0.3 to 0 eV": 0.33, "0 to 0.3 eV": 0.34, "0 to 1.5 eV": 0.35}, "shares_at_the_fermi_level_percent": {"Mn 3d": 41, "N 2p": 40, "La 5d": 10, "La 4f": 4, "the rest": 4}, "states_at_the_fermi_level_per_eV_per_atom_of_its_element": {"La 5d": 0.1, "La 4f": 0.042, "Mn 3d": 0.8, "N 2p": 0.2}}, "ground_state": {"method": "r²SCAN", "program": "our DFT code", "energy_above_hull_meV_per_atom": 0, "magnetic_order": "ferromagnetic"}, "notes_on_the_results": {"notes": ["Within 1.5 eV of the Fermi level the density of states, per eV and atom and averaged over about 0.1 eV, is highest (0.65) at +1.40 eV. Unaveraged, it is under 0.002, as in a gap or a very light band, from about −1.18 to −0.78 eV.", "The remaining notes are on the crystal's structure and ground state.", "The ground state's Fermi level lies about 0.8 eV above a gap of about 0.4 eV, with 4 electrons between them for every 28 atoms."]}, "run_times": {"this_property": ["Our DFT code, r²SCAN single point with density of states (28 atoms, 140 k-points, 756-point k-mesh for the density of states, spin-polarised): 3.1 min on 16 vCPUs (AMD EPYC)."]}}